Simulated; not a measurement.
{"formula": "BaMg2CrH8", "space_group": "P-3m1", "property": "band gap and magnetic moments under pressure", "method": {"name": "r²SCAN, from cells of slightly less and more volume with the shape and atoms relaxed, at 0 K", "program": "dft", "known_error": "In our tests of r²SCAN on nine mostly stiff crystals without moments, the gap's dE/d ln V was on average 1.0 eV from the measured one and its dE/dP 7 meV per GPa, though a soft crystal's error per GPa can be many times that, and those tests say nothing of a magnet's slopes."}, "notes": ["The remaining notes are on the crystal's structure and ground state.", "r²SCAN can choose the wrong magnetic order, or give one to a crystal that really has none.", "r²SCAN puts the magnetic metals Cr, Fe and Co too low in energy beside many of their compounds, so this crystal's energy above the hull may be too high."], "caution": "Some of these results are doubtful; see the notes after them.", "structure": {"cell": {"a": 4.713, "c": 6.889}, "sites": [["Ba", "1a", 0, 0, 0], ["Mg", "2d", "1/3", "2/3", 0.3853], ["Cr", "1b", 0, 0, 0.5], ["H", "2d", "1/3", "2/3", 0.1082], ["H", "6i", 0.1691, 0.8309, 0.639]], "relaxed_in": "r²SCAN", "starting_structure": "a calculated one, made by putting other elements into a structure from the Materials Project or the Crystallography Open Database and relaxing it with the learned potential PET-OMat"}, "values": {"gap_slope_with_pressure_meV_per_GPa": -26.0, "gap_slope_with_log_volume_eV": 1.17, "least_direct_gap_slope_with_log_volume_eV": 0.39, "log_moment_slope_with_log_volume": 0.24, "hydrostatic_bulk_modulus_GPa": 44.9}, "ground_state": {"method": "r²SCAN", "program": "dft", "energy_above_hull_meV_per_atom": 30, "band_gap_eV": 0.07, "magnetic_order": "ferromagnetic", "kind_of_order_is_decided_in_this_method": false}, "notes_on_the_results": {"notes": ["With 1% less and more volume (steps of 0.01 in ln V), and the shape and atoms relaxed, in the same magnetic order, the pressure changes by +0.46 and −0.44 GPa, which is a bulk modulus of 44.9 GPa. Each 1% of volume changes a by 0.32% and c by 0.35%.", "The r²SCAN gap changes by −12 meV when squeezed and by +12 meV when stretched, so dE/d ln V is 1.17 eV and dE/dP is −26.0 meV per GPa.", "The least direct gap changes by −4 meV when squeezed and by +4 meV when stretched, so its dE/d ln V is 0.39 eV and its dE/dP is −8.7 meV per GPa.", "The integral of the spin density's size, which is 0.20 μB per atom, changes by −0.24% when squeezed and by +0.24% when stretched, so d ln m/d ln V is 0.24. The net moment doesn't change.", "Its elastic constants didn't settle whether the structure is mechanically stable, and these results are for it with its symmetry kept.", "A slope of under 1 eV in the volume is within the method's error, so even its sign is unsure.", "The remaining notes are on the crystal's structure and ground state.", "The magnetic order is undecided, since an order that lay near or below parallel spins in rougher runs has no final run on this structure.", "The gap depends on the magnetic order: on the k-points of the final runs in r²SCAN, an order with opposed spins at +8.0 meV per Cr has a gap of about 0.5 eV, where the given order has none.", "A distortion to a lower symmetry strains the crystal by up to 2.0% and shifts atoms by up to 0.07 Å, which is averaged out in the structure that is given.", "Calculated moments can open a gap as narrow as this crystal's in one that is really a metal, as r²SCAN's do in TaSe₂, though a real gap may also be wider."]}, "run_times": {"this_property": ["r²SCAN relaxation in a fixed cell, 7 runs (48 atoms, 180 k-points, spin-polarised): from 98 s (1 step) to 6.2 min (4 steps) on 16 vCPUs (Intel Xeon), summing to 25 min.", "r²SCAN single point, 4 runs (12 atoms, spin-polarised): from 11 s (288 k-points) to 25 s (675 k-points) on 16 vCPUs (Intel Xeon), summing to 62 s.", "r²SCAN single point with band energies, 3 runs (12 atoms, spin-polarised): from 31 s (675 k-points, bands at 437 k-points) to 47 s (672 k-points, bands at 435 k-points) on 16 vCPUs (Intel Xeon), summing to 1.9 min.", "Together these used 7.6 vCPU-hours."]}}